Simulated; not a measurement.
{"formula": "CdSe", "space_group": "F-43m", "property": "point defect", "of": {"defect": "Li on Cd's site"}, "method": {"name": "DD-RSH-CAM supercell at one k-point, with the atoms held where r²SCAN+rVV10 left them after a search in PBEsol, and corrected for its size", "program": "VASP 6.6.1, with our DFT code for the band gap and the permittivities, and pydefect 0.10.1 for the correction", "known_error": "Four deep acceptors' levels were 0.4 to 1.2 eV deeper than measured."}, "notes": ["Charges from +1 to −1 were calculated, in a supercell of 54 atoms whose images lie 12.9 Å apart. There, at one mean-value k-point, away from Γ, VASP relaxed eight defect structures with PBEsol, and then, with r²SCAN+rVV10, the best at each charge that the defect held. A relaxation stops, often at its first step in the second functional, once it is predicted to gain under 4 meV more in the first or 8 meV in the second, and that gain is counted. One that runs out of steps may have up to 50 meV left. The size correction (after Kumagai and Oba) uses a static permittivity of 9.9.", "This Li has no valence electron left to give once the defect's charge is −1, so at +1 the further holes are on the host's atoms, some of which may have formed a new bond. Only the nearest neighbours are listed, so longer bonds may be left out."], "caution": "Some of these results are doubtful; see the notes after them.", "structure": {"cell": {"a": 6.101}, "sites": [["Cd", "4a", 0, 0, 0], ["Se", "4c", 0.25, 0.25, 0.25]], "relaxed_in": "r²SCAN+rVV10", "starting_structure": "a calculated one from the Materials Project"}, "values": {"host_band_gap_eV": 2.02, "stable_charges": [1, -1], "further_charges_may_be_stable": true, "transition_levels": [{"charges": "+1/-1", "above_valence_band_eV": 0.42, "below_conduction_band_eV": 1.6}]}, "ground_state": {"method": "r²SCAN+rVV10", "program": "our DFT code", "energy_above_hull_meV_per_atom": 0, "magnetic_order": "none"}, "notes_on_the_results": {"notes": ["VASP then ran DD-RSH-CAM on three of the defect's structures and on the perfect cell, with the atoms held. Those are the states that were stable in r²SCAN or might become so, and the hybrid hasn't tested any other charge. The valence-band top is the perfect cell's highest level, moved by r²SCAN's step from its k-point to the true top, and the gap of 2.0 eV is DD-RSH-CAM's by our DFT code. DD-RSH-CAM's share of exact exchange falls from 100% at short range to 15% at long range, which is the inverse of the crystal's electronic permittivity, and is half way between at 0.4 Å.", "As the Fermi level rises through the gap, the defect's charge goes from +1 to −1. (+1/−1) lies 0.42 eV above the valence-band top and 1.60 eV below the conduction-band bottom. It takes more than one electron at once (negative U), and there the charge 0 lies 0.32 eV higher by a hydrogen-like estimate.", "Counting from the valence-band top, the study from r²SCAN+rVV10's energies, in HSE06's gap of 1.5 eV, has (0/−1) shallow, about 0.097 eV from the valence-band top by a hydrogen-like model.", "At a charge of −1, it has 4 Se at 2.52 to 2.55 Å, where Cd had 4 Se at 2.64 Å. At a charge of +1, it has 4 Se at 2.43 to 2.58 Å, where Cd had 4 Se at 2.64 Å, and lies 0.6 Å off the site, and 2 Se atoms have moved 1.0 Å off their sites.", "In DD-RSH-CAM some of the charge is in a band at a charge of 0, so that state is left out.", "A charge of 0 came out stable in r²SCAN, and here its energy is only an estimate, so the level that skips it may be false.", "The remaining notes are on the crystal's structure and ground state.", "At its size, the gap in r²SCAN+rVV10 is typically 20 to 40% too narrow, by our tests, and can be under half the real one."]}, "run_times": {"this_property": ["Our DFT code, r²SCAN DFPT permittivity and Born charges with their ground state (2 atoms, 7×7×7 k-mesh, 10×10×10 k-mesh for the density and further k-points of its own for the field's response): 21 s on 4 vCPUs (Intel Xeon).", "Our DFT code, RPA@r²SCAN dielectric matrix at one q-point with its ground state (2 atoms, 2×2×2 k-mesh, 510 empty bands, 150 eV screening cutoff): 4 s on 4 vCPUs (AMD EPYC).", "Our DFT code, DD-RSH-CAM single point (2 atoms, 7×7×7 k-mesh): 9 s on 16 vCPUs (AMD EPYC).", "Our DFT code, DD-RSH-CAM's screened stand-in single point with band energies (2 atoms, 7×7×7 k-mesh, bands at 1 k-point): 12 s on 16 vCPUs (AMD EPYC).", "Our DFT code, r²SCAN single point, 2 runs (2 atoms): 3 s (6×6×6 k-mesh) and 4 s (9×9×9 k-mesh) on 4 vCPUs (Intel Xeon).", "Our DFT code, r²SCAN single point with band energies, 3 runs (2 atoms): from 3 s (6×6×6 k-mesh, bands at 2 k-points) to 4 s (7×7×7 k-mesh, bands at 4 k-points) on 4 vCPUs, summing to 11 s.", "Our DFT code, HSE06 single point with band energies (2 atoms, 7×7×7 k-mesh, bands at 1 k-point): 12 s on 16 vCPUs (AMD EPYC).", "Our DFT code, r²SCAN DFPT Γ-point phonons, permittivity and Born charges with their ground state (2 atoms, 7×7×7 k-mesh, 10×10×10 k-mesh for the density and further k-points of its own for the field's response): 19 s on 4 vCPUs (AMD EPYC).", "pydefect, finite-size charge corrections, 12 runs: 2 to 3 s each on 4 vCPUs, summing to 30 s.", "Its runs, timed or not, include those on the perfect crystal, and the semilocal search for the defect's structures."]}}